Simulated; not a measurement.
{"formula": "PrTeCl", "space_group": "P4/nmm", "property": "electric field gradients and quadrupole couplings", "method": {"name": "r²SCAN+rVV10", "program": "our DFT code", "known_error": "In our tests on 74 crystals, 83 quadrupole couplings of various elements lay typically 10% from the measured ones, and within 25% four times in five, though small ones can be far off."}, "notes": ["The gradients are for atoms at rest. Vzz is the tensor's principal value of largest size. A coupling is the size of eQVzz/h, for the isotope's tabulated quadrupole moment Q (Stone, IAEA, INDC(NDS)-0833, 2021).", "Spin–orbit coupling is left out, which can move the gradients at and beside Te. In our tests it moved some heavy elements' by next to nothing, and Bi's in Bi₂Se₃ by over half.", "Any hyperfine field from the 4f moments of Pr is left out.", "The remaining notes are on the crystal's structure and ground state.", "Pr is calculated as trivalent, with its 4f electrons held in the core, so their moment and levels are left out. Its PAW file is pslibrary's, regenerated with an added f projector that was set by agreement with VASP.", "With spin–orbit coupling a gap in r²SCAN+rVV10 is usually too narrow, so it needn't be nearer the real one than the gap without.", "The ground state's values with spin–orbit coupling are our DFT code's without it, plus the changes that VASP finds in r²SCAN, since our DFT code can't add it with our PAW files that hold 4f electrons in the core."], "caution": "The crystal's structure or ground state is in some doubt; see the notes after the results.", "values": {"sites": {"Pr": {"Vzz_1e21_V_per_m2": null}, "Te": {"Vzz_1e21_V_per_m2": -9.36, "asymmetry": 0.0}, "Cl": {"Vzz_1e21_V_per_m2": 5.04, "asymmetry": 0.0, "Vzz_axis": "along c", "isotope": "35Cl", "quadrupole_coupling_size_MHz": 9.96, "highest_NQR_line_MHz": 4.98}}}, "structure": {"origin_choice": 2, "cell": {"a": 4.484, "c": 8.239}, "sites": [["Pr", "2c", 0.25, 0.25, 0.2397], ["Te", "2c", 0.25, 0.25, 0.6363], ["Cl", "2a", 0.75, 0.25, 0]], "relaxed_in": "r²SCAN+rVV10", "starting_structure": "a calculated one from the Materials Project"}, "ground_state": {"method": "r²SCAN+rVV10", "program": "our DFT code", "energy_above_hull_meV_per_atom": 0, "magnetic_order_without_4f_moments": "none"}, "notes_on_the_results": {"notes": ["In 10²¹ V/m², Vzz comes out as −2.45 (asymmetry 0.00) at Pr. That isn't given as a value, since the 4f electrons are frozen as a round shell, which leaves out their own gradient.", "By Löwdin's projections, Cl's p orbital along the axis of Vzz holds 1.77 electrons, and the two across it 1.84 each on average. These counts move charge from anions to cations, so they compare only between sites with like neighbours, and to about 0.03 electron. In our tests an imbalance of under 0.2 electron followed the gradient poorly.", "The remaining notes are on the crystal's structure and ground state.", "The ground state's band edges weren't searched for again with spin–orbit coupling, so its gap with that may be too wide.", "At its size, the gap in r²SCAN+rVV10 is typically 20 to 40% too narrow, by our tests, and can be under half the real one."]}, "run_times": {"this_property": ["Our DFT code, r²SCAN+rVV10 single point with electric field gradients (6 atoms, 216 k-points): 9 s on 4 vCPUs (AMD EPYC).", "Our DFT code, r²SCAN+rVV10 single point (6 atoms, 216 k-points): 14 s on 4 vCPUs (AMD EPYC).", "Together these used 92 vCPU-seconds."]}}